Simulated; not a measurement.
{"formula": "MoFe", "space_group": "R-3m", "property": "relaxed structure and formation energy", "method": {"name": "r²SCAN", "program": "dft", "known_error": "On magnetic metals in our tests, it missed measured formation enthalpies by 0.08 eV per atom and volumes by 2% on average. Its competing phases and elements may have used any of our builds. Put on one zero, their energies agreed within 0.13 meV per atom in nine of ten, but about one magnetic run in fifty ended in another state."}, "notes": ["A learned potential took the relaxation's first steps, and DFT finished it. No distortion of lower symmetry was looked for, except any that an order of spins or orbitals brings, so the crystal may be unstable against one.", "The hull is built from a list of measured and predicted phases of these elements, in the same method. Most of those were relaxed by a learned potential and then loosely by DFT, which in a few left the potential's cell as it was.", "In our tests the cohesive energies of 22 transition metals missed by 0.4 eV per atom on average, and a compound carries its elements' errors in proportion.", "The states at the Fermi level are averaged over about 0.1 eV.", "A label such as Mo1 counts that element's sites, in the structure's order.", "The formation energy is relative to bcc Mo and ferromagnetic bcc Fe.", "Our list of phases has no other structure of this formula, so none was compared.", "r²SCAN puts the magnetic metals Cr, Fe and Co too low in energy beside many of their compounds, so one that has been made can seem unstable, most of all where that element is among its competing phases. In our tests, the formation energies of CoSb, Co₂P, Zr₂Co, HfCo₂, FeGe, FeSi and Cr₃Si lay about 0.1 to 0.2 eV per atom above measured ones, but those of Pt's alloys with Cr or Fe (CrPt₃, FePt, FePt₃ and Fe₃Pt) lay about as far below.", "r²SCAN can give a metal moments that are too large, or that the real one lacks, and can choose the wrong order."], "structure": {"cell": {"a": 4.808, "c": 52.518}, "sites": [["Mo", "3a", 0, 0, 0], ["Mo", "6c", 0, 0, 0.0847], ["Mo", "6c", 0, 0, 0.1749], ["Mo", "6c", 0, 0, 0.2264], ["Mo", "6c", 0, 0, 0.2726], ["Mo", "6c", 0, 0, 0.326], ["Mo", "6c", 0, 0, 0.4176], ["Fe", "3b", 0, 0, 0.5], ["Fe", "18h", 0.1645, 0.8355, 0.627], ["Fe", "18h", 0.1653, 0.8347, 0.129]], "relaxed_in": "r²SCAN", "before_relaxation": {"source": "a guess, made by putting other elements into another crystal's structure, and relaxing or resizing it with learned potentials", "space_group": "R-3m", "cell": {"a": 4.823, "c": 52.369}, "sites": [["Mo", "3a", 0, 0, 0], ["Mo", "6c", 0, 0, 0.0845], ["Mo", "6c", 0, 0, 0.1745], ["Mo", "6c", 0, 0, 0.2258], ["Mo", "6c", 0, 0, 0.2726], ["Mo", "6c", 0, 0, 0.3247], ["Mo", "6c", 0, 0, 0.4174], ["Fe", "3b", 0, 0, 0.5], ["Fe", "18h", 0.1644, 0.8356, 0.6272], ["Fe", "18h", 0.1651, 0.8349, 0.1287]]}}, "values": {"formation_energy_eV_per_atom": 0.144, "energy_above_hull_meV_per_atom": 144, "cohesive_energy_eV_per_atom": 5.0, "band_gap_eV": 0.0, "states_at_fermi_level_per_eV_per_atom": 0.93, "unenhanced_sommerfeld_coefficient_mJ_per_K2_per_mol_of_atoms": 2.2, "density_g_per_cm3": 9.35, "volume_Å3_per_atom": 13.48, "magnetic_order": "antiferromagnetic", "kind_of_order_is_decided_in_this_method": true, "net_moment_μB_per_formula_unit": 0.0, "dimensions_of_bonding": 3, "is_polar": false, "nearest_neighbours_Å": {"Fe–Fe": 2.37, "Mo–Mo": 2.43, "Mo–Fe": 2.51}, "neighbours": {"Mo1": "6 Fe at 2.51 Å and 6 Mo at 2.80 Å [icosahedron]", "Mo2 and Mo7": "6 Fe at 2.70 to 2.75 Å and 9 Mo at 2.78 to 3.05 Å", "Mo3": "4 Mo (1 at 2.70 and 3 at 2.91 Å) and 12 Fe (3 at 2.78, 3 at 2.81 and 6 at 2.86 Å)", "Mo4": "8 Mo at 2.43 to 3.02 Å and 6 Fe at 2.67 Å", "Mo5": "8 Mo (1 at 2.43 and 7 at 2.81 to 3.05 Å) and 6 Fe at 2.65 Å", "Mo6": "7 Mo (3 at 2.80, 1 at 2.81 and 3 at 2.88 Å) and 9 Fe (3 at 2.82 and 6 at 2.94 Å)", "Fe1": "6 Fe at 2.42 Å and 6 Mo at 2.81 Å [icosahedron]", "Fe2": "4 Fe (2 at 2.37 and 2 at 2.43 Å) and 8 Mo at 2.51 to 2.94 Å [icosahedron]", "Fe3": "5 Fe (2 at 2.38 and 3 at 2.42 Å) and 7 Mo at 2.67 to 2.86 Å [icosahedron]"}, "lowest_mixture_of_other_formulas": [{"formula": "Fe", "share_of_atoms": 0.5}, {"formula": "Mo", "share_of_atoms": 0.5}], "energy_above_that_mixture_meV_per_atom": 144}, "measured": ["Measured on FeMo (P42/mnm): density 9 g/cm³."], "notes_on_the_results": {"notes": ["The relaxed crystal is itself among the listed phases, one built by analogy with a form of MoCo."]}, "run_times": {"relaxation_and_ground_state": ["The learned potential PET-OMat, first guess at the structure, which DFT may not use (26 atoms): 11 s on 4 vCPUs (AMD EPYC).", "r²SCAN single point (26 atoms, 49 k-points, spin-polarised): 2.2 min on 4 vCPUs (Intel Xeon).", "r²SCAN single point, 2 runs (26 atoms, spin-polarised, light settings): 42 s (100 k-points) and 58 s (121 k-points) on 16 vCPUs (Intel Xeon).", "r²SCAN relaxation, 4 runs (spin-polarised): from 73 s (26 atoms, 128 k-points, 9 steps) to 5.4 min (26 atoms, 128 k-points, 8 steps) on 16 vCPUs (Intel Xeon), summing to 13 min.", "r²SCAN single point (26 atoms, 121 k-points, light settings): 32 s on 4 vCPUs (Intel Xeon).", "r²SCAN single point, 78 runs (spin-polarised): from 14 s to 9.6 min (both of those: 26 atoms, 121 k-points, light settings) on 16 vCPUs, summing to 2.7 h.", "r²SCAN single point with band energies (52 atoms, 169 k-points, bands at 55 k-points, spin-polarised): 3.2 min on 16 vCPUs (Intel Xeon).", "Together these used 49 vCPU-hours."]}}